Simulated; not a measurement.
{"formula": "Pd4Pt5Cu", "space_group": "P4/mmm", "property": "magnetic ground state among collinear orders", "method": {"name": "r²SCAN", "program": "dft", "known_error": "On metals with no moment on V to Ni or in an f shell in our tests, it told rightly whether a magnet has a net moment or is an antiferromagnet in 4 of 7, gave moments to 7 of 18 that have no magnetic order, and made weak magnets' moments several times too large. Its competing phases and elements may have used any of our builds. Put on one zero, their energies agreed within 0.13 meV per atom in nine of ten, but about one magnetic run in fifty ended in another state."}, "notes": ["The moments are spins alone, and a site's is that within a sphere whose radius is about 0.4 of its atom's shortest bond.", "A label such as Pd1 counts that element's sites, in the structure's order.", "The values with spin–orbit coupling rest on a further run, with no atom moved and the spins started along c. All the others leave it out."], "caution": "Some of these results are doubtful; see the notes after them.", "structure": {"cell": {"a": 2.761, "c": 19.345}, "sites": [["Pd", "2g", 0, 0, 0.102], ["Pd", "2g", 0, 0, 0.3058], ["Pt", "1c", 0.5, 0.5, 0], ["Pt", "2h", 0.5, 0.5, 0.2038], ["Pt", "2h", 0.5, 0.5, 0.4085], ["Cu", "1b", 0, 0, 0.5]], "relaxed_in": "r²SCAN", "starting_structure": "a calculated one from the Alexandria database"}, "values": {"magnetic_order": "ferromagnetic", "kind_of_order_is_decided_in_this_method": false, "net_moment_μB_per_formula_unit": 2.31, "magnetisation_T": 0.18, "site_moments_μB": {"Pd1": 0.28, "Pd2": 0.27, "Pt1": 0.29, "Pt2": 0.32, "Pt3": 0.16, "Cu": 0.06}, "spin_polarisation_at_fermi_level_percent": -19, "with_spin_orbit": {"net_spin_moment_μB_per_formula_unit": 0.0}, "without_it_on_the_same_k_points": {"net_spin_moment_μB_per_formula_unit": 0.94}, "list_of_orders": [{"order": "parallel spins (0.2 μB on only 3/5 of the Pt)", "energy_meV_per_magnetic_atom": 0}, {"order": "another order (0.3 μB on only 3/5 of the Pt)", "energy_meV_per_magnetic_atom": 0.6}, {"order": "no moments", "energy_meV_per_magnetic_atom": 0.7}]}, "ground_state": {"method": "r²SCAN", "program": "dft", "energy_above_hull_meV_per_atom": 21}, "notes_on_the_results": {"notes": ["By their coarse meshes of k-points, the list's energies can be several meV off.", "The polarisation is averaged over about 0.1 eV, and is negative since it favours the minority spin.", "The magnetic order is undecided, since the lowest states are too close to rank with confidence. One of them has opposed spins and no net moment, and the values are for another. DFT often gives a metal weak moments that the real one lacks, so this one's may not be real.", "This is the lowest state found from 60 collinear starts. The list's distances and energies, per Pd or Pt atom, are from rougher runs with fewer k-points, on the structure relaxed from parallel spins. With the full k-points, and relaxed only where that promised a gain, the best other state lies 0.3 meV per Pd or Pt atom higher.", "Its states at the Fermi level have no value with spin–orbit coupling, since the ground state and the further runs with it and without it don't all have the same net moment, which may or may not be the coupling's doing.", "The moments vanish in a run with spin–orbit coupling, so the magnetic order that is given may exist only without it."]}}